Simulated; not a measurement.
{"formula": "AgBr7", "space_group": "P-1", "property": "effective masses", "method": {"name": "r²SCAN+rVV10 without spin–orbit coupling or phonons, as the bare bands' conductivity masses, averaged over each edge's carriers at 300 K", "program": "The DFT code and BoltzTraP2 26.3.1", "known_error": "In our tests against HSE06 with spin–orbit coupling, r²SCAN's mean masses were 8% off for the electrons of 12 semiconductors and 13% off for the holes of nine, which were mostly too light."}, "notes": ["A carrier's mass is the harmonic mean over directions.", "The distance to the next band is the least at one k-point, among the states within 0.1 eV of the edge.", "Coordinates of k are in the reciprocal axes of the conventional cell.", "The remaining notes are on the crystal's structure and ground state.", "r²SCAN+rVV10 puts Cu's and Ag's filled d levels too high, so such a compound's gap is typically 1 to 2 eV too narrow, and can close."], "caution": "Some of these results are doubtful; see the notes after them.", "values": {"electron_mass_mₑ": 0.56, "electron_masses_by_direction_mₑ": {"at 8° from c": 0.23, "at 18° from a": 1.3, "normal to the ac plane": 4.6}, "electron_mass_within_layers_mₑ": 0.39, "electron_density_of_states_mass_mₑ": 1.6, "effective_density_of_conduction_states_at_300_K_per_cm3": 4.9e+19, "conduction_bottom_at": "near k = (0.27, 0.06, 0.47)", "distance_to_the_next_conduction_band_eV": 0.14, "hole_mass_mₑ": 2.5, "hole_masses_by_direction_mₑ": {"at 7° from [110]": 1.6, "at 17° from [1−1−1]": 2.6, "at 15° from [1−11]": 5.2}, "hole_mass_within_layers_mₑ": 2.3, "hole_density_of_states_mass_mₑ": 4.5, "effective_density_of_valence_states_at_300_K_per_cm3": 2.4e+20, "valence_top_at": "near k = (0.52, 0.37, 0.12)", "distance_to_the_next_valence_band_eV": 0.04}, "structure": {"cell": {"a": 8.007, "b": 8.263, "c": 8.73, "alpha": 72.58, "beta": 80.66, "gamma": 63.21}, "sites": [["Ag", "2i", 0.2328, -0.0227, 0.2547], ["Br", "2i", 0.0071, 0.2788, 0.849], ["Br", "2i", 0.0314, 0.7306, 0.4434], ["Br", "2i", 0.0797, 0.7382, 0.714], ["Br", "2i", 0.2979, 0.7478, 0.0436], ["Br", "2i", 0.3878, 0.2338, 0.061], ["Br", "2i", 0.4216, 0.2542, 0.3576], ["Br", "2i", 0.5582, 0.7192, 0.3769]], "relaxed_in": "r²SCAN+rVV10", "starting_structure": "a calculated one from the Open Quantum Materials Database"}, "ground_state": {"method": "r²SCAN+rVV10", "program": "dft", "energy_above_hull_meV_per_atom": 33, "magnetic_order": "none"}, "notes_on_the_results": {"notes": ["HSE06 puts the valence top near k = (0.5, 0.17, 0), so the holes' masses may differ from these.", "The remaining notes are on the crystal's structure and ground state.", "The crystal's relaxation moved far from the starting structure."]}, "run_times": {"this_property": ["r²SCAN+rVV10 single point with band energies, 6 runs (16 atoms, 3×3×3 k-mesh): from 8 s (bands at 2 k-points) to 61 s (bands at 320 k-points) on 16 vCPUs, summing to 2.6 min.", "BoltzTraP2, band interpolation and Boltzmann transport (16 atoms, 8 bands, 556 irreducible k-points): 6 s on 4 vCPUs (Intel Xeon).", "Together these used 43 vCPU-minutes."]}}